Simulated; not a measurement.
{"formula": "LaInO3", "space_group": "P2_1/m", "property": "effective masses", "method": {"name": "r²SCAN without spin–orbit coupling or phonons, as the bare bands' conductivity masses, averaged over each edge's carriers at 300 K", "program": "The DFT code and BoltzTraP2 26.3.1", "known_error": "In our tests against HSE06 with spin–orbit coupling, r²SCAN's mean masses were 8% off for the electrons of 12 semiconductors and 13% off for the holes of nine, which were mostly too light."}, "notes": ["A carrier's mass is the harmonic mean over directions.", "The distance to the next band is the least at one k-point, among the states within 0.1 eV of the edge.", "Coordinates of k are in the reciprocal axes of the conventional cell.", "The remaining notes are on the crystal's structure and ground state.", "The gap in r²SCAN is typically 20 to 30% too narrow, by our tests."], "structure": {"cell": {"a": 6.135, "b": 4.114, "c": 6.7, "beta": 105.23}, "sites": [["La", "2e", 0.0231, 0.25, 0.2475], ["In", "2e", 0.4919, 0.25, 0.6941], ["O", "2e", 0.1468, 0.25, 0.6531], ["O", "2e", 0.4504, 0.25, 0.3567], ["O", "2e", 0.8125, 0.25, 0.9005]], "relaxed_in": "r²SCAN", "starting_structure": "a calculated one from the Alexandria database"}, "values": {"electron_mass_mₑ": 0.49, "electron_masses_by_direction_mₑ": {"at 8° from c": 0.47, "along b": 0.48, "at 8° from the normal to the bc plane": 0.53}, "electron_density_of_states_mass_mₑ": 0.48, "effective_density_of_conduction_states_at_300_K_per_cm3": 8.3e+18, "conduction_bottom_at": "Γ", "distance_to_the_next_conduction_band_eV": 1.99, "hole_mass_mₑ": 2.4, "hole_masses_by_direction_mₑ": {"along b": 1.0, "along [101]": 5.3, "at 5° from [10−1]": 14}, "hole_density_of_states_mass_mₑ": 6.2, "effective_density_of_valence_states_at_300_K_per_cm3": 3.9e+20, "valence_top_at": "near k = (0, 0.42, 0)", "distance_to_the_next_valence_band_eV": 0.0}, "ground_state": {"method": "r²SCAN", "program": "dft", "energy_above_hull_meV_per_atom": 82, "magnetic_order": "none"}, "notes_on_the_results": {"notes": ["The remaining notes are on the crystal's structure and ground state.", "The crystal lies 82 meV per atom above another structure of this formula, a measured one (COD 2013696) in space group Pnma."]}, "run_times": {"this_property": ["r²SCAN single point with band energies (10 atoms, 54 k-points, bands at 99 k-points): 17 s on 4 vCPUs (AMD EPYC).", "r²SCAN single point with band energies, 4 runs (10 atoms, 54 k-points): from 8 s (bands at 260 k-points) to 11 s (bands at 289 k-points) on 16 vCPUs (AMD EPYC), summing to 37 s.", "BoltzTraP2, band interpolation and Boltzmann transport (10 atoms, 5 bands, 608 irreducible k-points): 10 s on 4 vCPUs (AMD EPYC).", "Together these used 12 vCPU-minutes."]}}